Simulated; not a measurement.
{"formula": "YZn4", "space_group": "I4/mmm", "property": "electric field gradients and quadrupole couplings", "method": {"name": "r²SCAN", "program": "dft", "known_error": "In our tests on 74 crystals, 83 quadrupole couplings of various elements lay typically 10% from the measured ones, and within 25% four times in five, though small ones can be far off."}, "notes": ["The gradients are for atoms at rest. Vzz is the tensor's principal value of largest size. A coupling is the size of eQVzz/h, for the isotope's tabulated quadrupole moment Q (Stone, IAEA, INDC(NDS)-0833, 2021)."], "caution": "Some of these results are doubtful; see the notes after them.", "values": {"sites": {"Y": {"Vzz_1e21_V_per_m2": -3.35, "asymmetry": 0.0}, "Zn": {"Vzz_1e21_V_per_m2": 3.08, "asymmetry": 0.5, "Vzz_axis": "along c", "isotope": "67Zn", "quadrupole_coupling_size_MHz": 9.08, "highest_NQR_line_MHz": 2.61}}}, "structure": {"cell": {"a": 6.144, "c": 4.549}, "sites": [["Y", "2a", 0, 0, 0], ["Zn", "8j", 0.1959, 0.5, 0]], "relaxed_in": "r²SCAN", "starting_structure": "a calculated one from the Alexandria database"}, "ground_state": {"method": "r²SCAN", "program": "dft", "energy_above_hull_meV_per_atom": 91, "magnetic_order": "none"}, "notes_on_the_results": {"notes": ["At Y, a coarser mesh of k-points may change the gradient by up to a quarter, or by 0.04 × 10²¹ V/m² where it is small.", "The remaining notes are on the crystal's structure and ground state.", "Another structure of this formula, one built by analogy with a form of LaZn₄, in space group I4/mmm too but with its atoms arranged differently, lies 81 meV per atom below the crystal."]}, "run_times": {"this_property": ["r²SCAN single point with electric field gradients (5 atoms, 5,184 k-points): 7 s on 16 vCPUs (Intel Xeon).", "r²SCAN single point with electric field gradients (5 atoms, 14×14×14 k-mesh): 27 s on 4 vCPUs (Intel Xeon).", "Together these used 3.7 vCPU-minutes."]}}